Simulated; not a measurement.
{"formula": "TiPd4Al", "space_group": "C2/m", "property": "relaxed structure and formation energy", "method": {"name": "r²SCAN", "program": "dft", "known_error": "On alloys and other crystals with few anions or none in our tests, it missed measured formation enthalpies by 0.05 eV per atom and volumes by 1.5% on average. Its competing phases and elements may have used any of our builds. Put on one zero, their energies agreed within 0.13 meV per atom in nine of ten, but about one magnetic run in fifty ended in another state."}, "notes": ["A learned potential took the relaxation's first steps, and DFT finished it. No distortion of lower symmetry was looked for, except any that an order of spins or orbitals brings, so the crystal may be unstable against one.", "The hull is built from a list of measured and predicted phases of these elements, in the same method. Most of those were relaxed by a learned potential and then loosely by DFT, which in a few left the potential's cell as it was.", "In our tests the cohesive energies of 22 transition metals missed by 0.4 eV per atom on average, and a compound carries its elements' errors in proportion.", "The states at the Fermi level are averaged over about 0.1 eV.", "A label such as Pd1 counts that element's sites, in the structure's order.", "The formation energy is relative to ω-Ti (lower in r²SCAN than its usual form), fcc Pd (ferromagnetic in r²SCAN, unlike the real metal; the moments lower that metal by about 10 meV per Pd atom) and fcc Al.", "Our list of phases has no other structure of this formula, so none was compared."], "values": {"formation_energy_eV_per_atom": -0.701, "energy_above_hull_meV_per_atom": 47, "cohesive_energy_eV_per_atom": 4.81, "band_gap_eV": 0.0, "states_at_fermi_level_per_eV_per_atom": 0.48, "unenhanced_sommerfeld_coefficient_mJ_per_K2_per_mol_of_atoms": 1.12, "density_g_per_cm3": 9.35, "volume_Å3_per_atom": 14.82, "magnetic_order": "none", "dimensions_of_bonding": 3, "is_polar": false, "nearest_neighbours_Å": {"Pd–Al": 2.56, "Ti–Pd": 2.61}, "neighbours": {"Ti": "10 Pd (4 at 2.61, 4 at 2.65 and 2 at 3.20 Å), 2 Ti at 3.07 Å and 2 Al at 3.11 Å", "Pd1": "2 Al at 2.61 Å, 3 Ti (2 at 2.65 and 1 at 3.20 Å) and 9 Pd at 2.83 to 3.18 Å", "Pd2": "2 Al at 2.56 Å, 2 Ti at 2.61 Å and 9 Pd at 2.84 to 3.18 Å", "Al": "8 Pd (4 at 2.56 and 4 at 2.61 Å), 2 Al at 3.07 Å and 2 Ti at 3.11 Å"}, "lowest_mixture_of_other_formulas": [{"formula": "TiPd3", "space_group": "P6_3/mmc", "share_of_atoms": 0.667, "formation_energy_eV_per_atom": -0.658, "structure_is_from": "the Materials Project"}, {"formula": "PdAl", "space_group": "P2_13", "share_of_atoms": 0.333, "formation_energy_eV_per_atom": -0.926, "structure_is_from": "the Materials Project"}], "energy_above_that_mixture_meV_per_atom": 47}, "structure": {"cell": {"a": 9.831, "b": 3.066, "c": 6.216, "beta": 108.39}, "sites": [["Ti", "2a", 0, 0, 0], ["Pd", "4i", 0.3432, 0, 0.1766], ["Pd", "4i", 0.3512, 0, 0.6689], ["Al", "2c", 0, 0, 0.5]], "relaxed_in": "r²SCAN", "before_relaxation": {"source": "a calculated one from the Alexandria database", "space_group": "C2/m", "cell": {"a": 9.882, "b": 3.18, "c": 6.104, "beta": 107.96}, "sites": [["Ti", "2a", 0, 0, 0], ["Pd", "4i", 0.3432, 0, 0.1758], ["Pd", "4i", 0.3518, 0, 0.669], ["Al", "2c", 0, 0, 0.5]]}}, "notes_on_the_results": {"notes": ["No lower state came from starting with parallel or opposed spins."]}, "run_times": {"relaxation_and_ground_state": ["The learned potential PET-MAD, first guess at the structure, which DFT may not use (6 atoms): 8 s on 4 vCPUs (AMD EPYC).", "r²SCAN single point, 8 runs (6 atoms): from 10 s (400 k-points, light settings) to 23 s (972 k-points) on 4 vCPUs (Intel Xeon), summing to 2.0 min.", "r²SCAN single point, 4 runs (12 atoms, spin-polarised, light settings): from 10 s (200 k-points) to 20 s (240 k-points) on 16 vCPUs (Intel Xeon), summing to 63 s.", "r²SCAN relaxation (6 atoms, 450 k-points, 8 steps): 16 s on 16 vCPUs (Intel Xeon).", "r²SCAN single point with band energies (6 atoms, 540 k-points, bands at 614 k-points): 15 s on 16 vCPUs (Intel Xeon).", "Together these used 34 vCPU-minutes."]}}